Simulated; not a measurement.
{"formula": "Cs2UI4Cl2", "space_group": "C2/m", "property": "effective masses", "method": {"name": "r²SCAN+U without spin–orbit coupling or phonons, as the bare bands' conductivity masses, averaged over each edge's carriers at 300 K", "program": "The DFT code and BoltzTraP2 26.3.1", "known_error": "We have no test on magnets or on bands as narrow as its electrons', whose masses depend strongly on the functional and the U, and whose real carriers often hop as small polarons."}, "notes": ["A carrier's mass is the harmonic mean over directions.", "The distance to the next band is the least at one k-point, among the states within 0.1 eV of the edge.", "A density-of-states mass is that of one band with both spins which would hold as many carriers.", "The moments are held in their order, which a real crystal may have lost at 300 K. Another order, even of nearly the same energy, can halve or double a heavy mass.", "Values are capped at 50 mₑ. A heavier mass is only rough, and the interpolation's noise can make it far too light.", "These masses can depend strongly on the U, and with the same U two codes differed by a quarter in one of our tests. Real carriers in such a crystal may hop as small polarons, which are left out.", "In reality an actinide's 5f bands are much changed by spin–orbit coupling and by correlation, which are left out, so the figures for any edge that is made of them are only a rough guide.", "Coordinates of k are in the reciprocal axes of the conventional cell.", "The remaining notes are on the crystal's structure and ground state.", "The ground state's moments on uranium are the spins alone, without the orbital moments that spin–orbit coupling brings. The real moments on uranium, and their order, may be quite different, or they may vanish.", "In our tests on UO₂, CeO₂ and CeF₃, the gap in r²SCAN+U was about 1 to 3 eV too narrow (against the measured gaps in Chen and Kaltsoyannis, J. Phys. Chem. C 126, 11426, 2022; Lukens et al., Chemical Science, 2023; and Itoh et al., Journal of Luminescence, 2009).", "With spin–orbit coupling a gap in r²SCAN+U is usually too narrow, so it needn't be nearer the real one than the gap without.", "r²SCAN+U can choose the wrong magnetic order, or give one to a crystal that really has none."], "caution": "Some of these results are doubtful; see the notes after them.", "structure": {"cell": {"a": 13.663, "b": 8.532, "c": 6.822, "beta": 97.78}, "sites": [["Cs", "4i", 0.3411, 0, 0.706], ["U", "2a", 0, 0, 0], ["I", "8j", 0.1026, 0.2537, 0.7869], ["Cl", "4i", 0.1462, 0, 0.2816]], "relaxed_in": "r²SCAN+U (U = 1 eV on uranium)", "starting_structure": "a calculated one from the Alexandria database"}, "values": {"electron_mass_mₑ": 17, "electron_masses_by_direction_mₑ": {"along a": 8.8, "along b": 18, "normal to the ab plane": "over 50"}, "electron_density_of_states_mass_mₑ": 9.1, "effective_density_of_conduction_states_at_300_K_per_cm3": 6.9e+20, "conduction_bottom_at": "zone-boundary point k = (1, 0, −0.5)", "distance_to_the_next_conduction_band_of_its_spin_eV": 0.0, "distance_to_the_conduction_bottom_of_the_other_spin_eV": 0.96, "hole_mass_mₑ": 2.0, "hole_masses_by_direction_mₑ": {"along b": 1.3, "at 3° from [101]": 2.1, "at 23° from c": 3.9}, "hole_density_of_states_mass_mₑ": 1.2, "effective_density_of_valence_states_at_300_K_per_cm3": 3.3e+19, "valence_top_at": "zone-boundary point k = (0, 0, 0.5)", "distance_to_the_next_valence_band_of_its_spin_eV": 0.19, "distance_to_the_valence_top_of_the_other_spin_eV": 0.38}, "ground_state": {"method": "r²SCAN+U", "program": "dft", "energy_above_hull_meV_per_atom": 8, "magnetic_order": "ferromagnetic", "kind_of_order_is_decided_in_this_method": false}, "notes_on_the_results": {"notes": ["Electrons, whose edge lies at the zone-boundary point k = (1, 0, −0.5): 8.84 mₑ along a, 18.4 along b and 170 normal to the ab plane, with a harmonic mean of 17.3. Their density-of-states mass, that of one band with both spins which would hold as many carriers as all their valleys do, is 9.11 mₑ. At the edge's own wavevector, the next band of its spin lies 0.14 eV higher. Among the states within 0.1 eV of the edge, that vertical distance falls to zero. The other spin's edge lies about 0.96 eV higher.", "HSE06 puts the conduction bottom at zone-boundary point k = (0, 0, 0.5), so the electrons' masses may differ from these.", "The remaining notes are on the crystal's structure and ground state.", "The magnetic order is undecided, since the lowest states are too close to rank with confidence.", "The gap depends on the order: in r²SCAN+U and on the same k-points, another state, with opposed spins and no net moment, has a gap that is 0.14 eV wider."]}, "run_times": {"this_property": ["r²SCAN+U single point with band energies, 5 runs (9 atoms, 144 k-points, spin-polarised): from 61 s (bands at 40 k-points) to 1.8 min (bands at 320 k-points) on 16 vCPUs (Intel Xeon), summing to 6.8 min.", "BoltzTraP2, band interpolation and Boltzmann transport (9 atoms, 8 bands, 493 irreducible k-points): 5 s on 4 vCPUs (Intel Xeon).", "Together these used 1.8 vCPU-hours."]}}